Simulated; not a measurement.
{"formula": "Sc5Zr4Ag", "space_group": "P4/mmm", "property": "optical response and colour of a metal", "method": {"name": "r²SCAN", "program": "dft", "known_error": "In our tests on 21 metals, its reflectance near 633 nm missed the measured one by 4 percentage points in the median, but by 19 to 28 in copper, TiN and AuAl₂, and in an earlier test by 38 in VN."}, "notes": ["The spectrum is that of independent particles, without local fields or spin–orbit coupling. The free electrons' damping isn't calculated, but taken as 0.1 eV. The transitions between bands are smeared by 0.1 eV, and their lifetimes, which would smooth peaks and dips, are left out.", "A reflectance is a flat surface's at normal incidence, and the colour is that of its mirror reflection in daylight. They and ε are means over polarisations. The film is free-standing and has that mean ε, and the sunlight is AM1.5G. The sphere is far smaller than the wavelength, and a value for a range is a mean over photon energy.", "These are the figures of the magnetic order that is given, and can change much with that order. The plasma energy and colour can be far off if the moments are false.", "The lowest plasmon is taken as the first energy at which ε₁ rises through zero with an ε₂ under 2, or under 5 if that zero is sharp. The strongest peak of energy loss can lie far higher. Over 8 eV ε₁ often grazes zero, so the plasmon can be many eV wide, and another zero could have counted. Its energy hasn't been tested against measurement."], "caution": "The crystal's structure or ground state is in some doubt; see the notes after the results.", "structure": {"cell": {"a": 3.226, "c": 22.099}, "sites": [["Sc", "1a", 0, 0, 0], ["Sc", "2g", 0, 0, 0.2066], ["Sc", "2g", 0, 0, 0.4125], ["Zr", "2h", 0.5, 0.5, 0.1036], ["Zr", "2h", 0.5, 0.5, 0.312], ["Ag", "1d", 0.5, 0.5, 0.5]], "relaxed_in": "r²SCAN", "starting_structure": "a calculated one from the Alexandria database"}, "values": {"unscreened_plasma_energy_of_free_electrons_eV": 2.96, "least_unscreened_plasma_energy_over_polarisations_eV": 2.11, "polarisation_of_plasmon_and_onset": "across c", "lowest_plasmon_eV": 14.36, "interband_onset_eV": null, "reflectance_percent": {"450 nm": 52, "550 nm": 53, "633 nm": 56, "650 nm": 56}, "permittivity_at_633_nm": {"ε1": -3.6, "ε2": 17}, "interband_ε2": {"0.5 eV": 90, "0.75 eV": 60, "1 eV": 38, "1.25 eV": 30, "1.5 eV": 22, "2 eV": 17, "3 eV": 12, "5 eV": 5.2}, "plasmonic_quality_−ε1/ε2_at_633_nm": 0.21, "colour_CIELAB": {"L*": 78, "a*": 1, "b*": 2, "C*": 2}, "sunlight_absorbed_by_an_opaque_piece_percent": 39, "daylight_through_a_10_nm_film_percent": 27, "width_of_hyperbolic_range_eV": 0.0, "absorption_of_a_small_sphere_in_water_um2_per_um3": {"400 to 700 nm": 19, "700 to 1350 nm": 5.5}, "mean_interband_ε2_from_800_to_2500_nm": 44}, "ground_state": {"method": "r²SCAN", "program": "dft", "energy_above_hull_meV_per_atom": 55, "magnetic_order": "ferrimagnetic", "kind_of_order_is_decided_in_this_method": false}, "notes_on_the_results": {"notes": ["The free electrons' plasma energy is 2.96 eV (3.3 across c and 2.1 along c). The plasmon is given for light polarised across c, where the crystal conducts best. That polarisation's ε₁ first rises through zero at 7.08 eV, but with an ε₂ of 3.5 that is too damped to count as a plasmon. With such a loss a zero counts only if its width is under a fifth of its energy, and this one's width is 6.59 eV. The lowest zero that is sharp, or has little loss, is the plasmon at 14.36 eV. By axis, the lowest plasmons are: none under 8 eV (a zero at 7.08 eV is too damped) across c and 6.97 eV along c.", "Up to 8 eV, the mean ε₂ of the transitions between bands has a local peak of 5.0 at 7.3 eV. For light polarised across c, the ε₂ of the transitions between bands is already over 1 at 0.3 eV, the lowest energy that is looked at, so no onset is given. A clear window, in which it stays under 1 just above the plasmon, is looked for only where the plasmon lies under 5 eV.", "At 633 nm, depending on the polarisation, it reflects 55% across c and 57% along c, a contrast of 2 points.", "The absorption of a small sphere of it in water has no strong, clear peak between 0.5 and 5 eV, but rises to 102 μm² per μm³ by 5 eV. The sphere's plasmon needs ε₁ near −3.5 and a small ε₂.", "From 7.14 eV to 7.27 eV, ε₁ is negative for one polarisation and positive for another, and that is the widest of several such stretches. But to count as hyperbolic it has to be larger in size than ε₂ in both, and no such range is 0.05 eV wide. Within that stretch it comes nearest at 7.25 eV, where ε is −0.36 + 4.3i across c and 0.40 + 5.7i along c.", "The remaining notes are on the crystal's structure and ground state.", "DFT often gives a metal weak moments that the real one lacks, so this one's may not be real."]}, "run_times": {"this_property": ["r²SCAN single point with independent-particle optics (10 atoms, 484 k-points, 242-point k-mesh for the optics, 174 bands, k·p interpolation between the k-points, spin-polarised): 75 s on 16 vCPUs (AMD EPYC)."]}}